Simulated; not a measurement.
{"formula": "La2ZnIrO6", "space_group": "P2_1/c", "property": "band gap and magnetic moments under pressure", "method": {"name": "r²SCAN, from cells of slightly less and more volume with the shape and atoms relaxed, at 0 K", "program": "The DFT code (and the DFT code for the ground state's spin–orbit coupling)", "known_error": "In our tests of r²SCAN on nine mostly stiff crystals without moments, the gap's dE/d ln V was on average 1.0 eV from the measured one and its dE/dP 7 meV per GPa, though a soft crystal's error per GPa can be many times that, and those tests say nothing of a magnet's slopes."}, "notes": ["The remaining notes are on the crystal's structure and ground state.", "The ground state's two gaps alone don't show whether spin–orbit coupling has inverted the bands.", "The magnetic orders were compared without spin–orbit coupling, which is strong on Ir, and can change which is lowest.", "r²SCAN can choose the wrong magnetic order, or give one to a crystal that really has none."], "caution": "Some of these results are doubtful; see the notes after them.", "values": {"gap_slope_with_pressure_meV_per_GPa": -6.0, "gap_slope_with_log_volume_eV": 1.0, "least_direct_gap_slope_with_log_volume_eV": 0.87, "log_moment_slope_with_log_volume": 0.08, "hydrostatic_bulk_modulus_GPa": 167}, "structure": {"cell": {"a": 5.59, "b": 5.723, "c": 9.631, "beta": 125.12}, "sites": [["La", "4e", 0.2348, 0.0523, 0.7487], ["Zn", "2a", 0, 0, 0], ["Ir", "2d", 0.5, 0, 0.5], ["O", "4e", 0.1552, 0.2052, 0.4516], ["O", "4e", 0.2588, 0.7132, 0.4543], ["O", "4e", 0.3427, 0.0193, 0.2542]], "relaxed_in": "r²SCAN", "starting_structure": "a calculated one from the Materials Project"}, "ground_state": {"method": "r²SCAN", "program": "The DFT code, and the DFT code for spin–orbit coupling, in r²SCAN's locally collinear form", "energy_above_hull_meV_per_atom": 12, "band_gap_eV": 0.17, "band_gap_with_spin_orbit_eV": 0.35, "magnetic_order": "ferromagnetic", "kind_of_order_is_decided_in_this_method": false}, "notes_on_the_results": {"notes": ["With 1% less and more volume (steps of 0.01 in ln V), and the shape and atoms relaxed, in the same magnetic order, the pressure changes by +1.71 and −1.64 GPa, which is a bulk modulus of 167 GPa. Each 1% of volume changes a by 0.21%, b by 0.51% and c by 0.26%, and the angles too.", "The r²SCAN gap changes by −10 meV when squeezed and by +10 meV when stretched, so dE/d ln V is 1.00 eV and dE/dP is −6.0 meV per GPa.", "The least direct gap changes by −9 meV when squeezed and by +9 meV when stretched, so its dE/d ln V is 0.87 eV and its dE/dP is −5.2 meV per GPa.", "The integral of the spin density's size, which is 0.11 μB per atom, changes by −0.08% when squeezed and by +0.08% when stretched, so d ln m/d ln V is 0.08. The net moment doesn't change.", "A slope of under 1 eV in the volume is within the method's error, so even its sign is unsure.", "Spin–orbit coupling may invert the bands, and these values, which leave it out, could then be far off.", "The remaining notes are on the crystal's structure and ground state.", "The magnetic order is undecided, since the lowest states are too close to rank with confidence.", "The gap depends on the order: in r²SCAN and on the same k-points, another state, with opposed spins and no net moment, has a gap that is 0.16 eV wider.", "Without a U, the gap in r²SCAN of a compound with moments on an open d shell can be several times too narrow.", "Spin–orbit coupling takes the ground state's largest spin moment from 0.47 to 0.13 μB.", "The two runs' gaps are 0.35 eV with the coupling and 0.19 eV without it. The gap with the coupling is given as it stands, so its difference from the ground state's own gap includes the change of PAW data. With the coupling, single spins ended up to 68° from their starting order and axis, so its changes include that.", "With spin–orbit coupling, Ir's spin density can point many ways within each atom, and r²SCAN has no unique form for that. The run with it takes the locally collinear form, which follows the spin's direction at each point. The gap and Ir's spin can depend strongly on that choice, and on the code. The projected form, which is the DFT code's default and takes only the spin along one axis, tends to give narrower gaps, and the multicollinear form wider ones. None is known to be the most accurate."]}, "run_times": {"this_property": ["r²SCAN relaxation in a fixed cell, 7 runs (20 atoms, 150 k-points, spin-polarised): from 26 s (2 steps) to 64 s (6 steps) on 16 vCPUs (AMD EPYC), summing to 5.1 min.", "r²SCAN single point with band energies, 3 runs (20 atoms, 150 k-points, spin-polarised): from 38 s (bands at 166 k-points) to 47 s (bands at 168 k-points) on 16 vCPUs (AMD EPYC), summing to 2.1 min.", "Together these used 1.9 vCPU-hours."]}}